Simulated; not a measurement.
{"formula": "KTlCdBr6", "space_group": "P312", "property": "spin–orbit splittings at the band edges", "method": {"name": "r²SCAN with spin–orbit coupling", "program": "dft", "known_error": "In our tests on 11 semiconductors with no atom heavier than tellurium, r²SCAN's split-off energies were typically 5% under the measured ones (in Carrier and Wei, arXiv:cond-mat/0403409), while its gaps are usually too narrow, and its spin splittings have had only one test against measurement (Sakano et al., arXiv:1205.3005)."}, "notes": ["The bands, and so the gap, were made self-consistent with spin–orbit coupling, with no atom moved.", "The remaining notes are on the crystal's structure and ground state.", "The gap of a halide in r²SCAN+rVV10 is typically 25 to 35% too narrow, by our tests.", "With spin–orbit coupling a gap in r²SCAN+rVV10 is usually too narrow, so it needn't be nearer the real one than the gap without."], "values": {"r²SCAN_gap_without_the_coupling_eV": 1.96, "r²SCAN_gap_with_the_coupling_eV": 1.84, "valence_top_at": "A", "conduction_bottom_at": "Γ", "valence_spin_splitting_meV": 0, "valence_spin_splitting_coefficient_α_eV_Å": "under 0.05", "conduction_spin_splitting_meV": 0, "conduction_spin_splitting_coefficient_α_eV_Å": "under 0.05"}, "structure": {"cell": {"a": 7.11, "c": 6.955}, "sites": [["K", "1a", 0, 0, 0], ["Tl", "1d", "1/3", "2/3", 0.5], ["Cd", "1f", "2/3", "1/3", 0.5], ["Br", "6l", 0.0007, 0.3696, 0.2689]], "relaxed_in": "r²SCAN+rVV10", "starting_structure": "a calculated one from the Alexandria database"}, "ground_state": {"method": "r²SCAN+rVV10", "program": "dft", "energy_above_hull_meV_per_atom": 25, "magnetic_order": "none"}, "notes_on_the_results": {"notes": ["Without the coupling, neither edge is a threefold level that lies clear of the other bands, so no split-off energy is given.", "Spins at the valence edge: the band's two branches lie within 1 meV of each other. Near A they have no splitting that is linear in k, or one with a coefficient under 0.05 eV Å. The fit gives about 0.016, which is too small to be resolved here.", "Spins at the conduction edge: the band's two branches lie within 1 meV of each other. Near Γ they have no splitting that is linear in k, or one with a coefficient under 0.05 eV Å. The fit gives about 0.035, which is too small to be resolved here."]}, "run_times": {"this_property": ["r²SCAN single point, 2 runs (9 atoms): 10 s (4×4×4 k-mesh) and 20 s (150 k-points) on 4 vCPUs (Intel Xeon).", "r²SCAN single point with band energies, 3 runs (9 atoms, 4×4×4 k-mesh): from 24 s (bands at 12 k-points) to 27 s (bands at 35 k-points) on 4 vCPUs (Intel Xeon), summing to 77 s.", "r²SCAN+SOC single point with band energies (9 atoms, 4×4×4 k-mesh, with a search for the band edges over many further k-points): 11 s on 16 vCPUs (AMD EPYC).", "Together these used 10 vCPU-minutes."]}}